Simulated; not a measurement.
{"step": "SiClN(CH3)2* → SiN(CH3)2* + Cl*", "face": "Mo₅Si₃(110)", "about": "Part of a network of reactions for the thermal atomic layer deposition of Mo5Si3 on itself. The slab was cut from the crystal at rev-vdW-DF2's lattice (a = 9.661, c = 4.905 Å), and is 6.8 Å thick, with its lowest 39% of atoms held and Si outermost. In rev-vdW-DF2 it had the lowest surface energy of 18 endings of 3 low-index faces that aren't polar, each in its smallest cell, at chemical potentials midway between those of the film's equilibria with its two neighbouring solids. In rev-vdW-DF2's tests of this slab with Cl, CO and an adatom, a finer k-mesh than the energies' moved an energy of adsorption by up to 0.01 eV (0.7%), a wider cell (where the site was the same) by 0.010 eV (0.5%), and more held layers by 0.11 eV (5.8%), where the percentages are of those energies' mean size.", "method": "Plane-wave PAW DFT in our DFT code. rev-vdW-DF2 made the structures and vibrations, from starts that learned potentials proposed, and r²SCAN+rVV10, optB88-vdW and RPBE are single points on those structures. optB88-vdW is close kin to rev-vdW-DF2, so their agreement shows little, and RPBE has no dispersion, so it binds large fragments too weakly. A star marks what is adsorbed. Each fragment is alone in its cell on a clean face, where a film that grows is crowded and rough. Energies are electronic, with no zero-point energy unless they say so. The slab is Mo30Si24, with its lowest 21 atoms held, in a cell of 1.01 nm² by 25 Å, with a dipole correction. Its k-mesh is 2×2 shifted for structures and 3×3 for energies, which are extrapolated from a Gaussian smearing of 0.2 eV. Each energy had a search for lower electronic states. rev-vdW-DF2's also tested for a magnet, and the other methods have spin only where it found one. Wavenumbers are with the slab held still, so by the reduced mass the stretch of a bond to one of its atoms is too low, by up to about half where that atom is much the lighter. Reactants and products are each at their lowest found, and apart, from runs that aren't among those timed here. Atoms count as bonded within 1.22 times the sum of their covalent radii plus 0.1 Å, and hollows of different stacking aren't told apart.", "search": "The learned potential PET-MAD began 18 scans and 40 guesses with the bonds half made, and refined the lowest, which it also tried at 24 other places. Another learned potential climbed from 32 copies of the lowest tops. DFT tried 2 of the lowest paths, and a lower one may exist. Moves between sites and conformers are taken to be faster than the step. One calculator jumped between all these structures, which is the likely cause of any warning on its trajectory's energy.", "known_errors": ["Against 15 barriers of small molecules on Ru, Rh, Ir and NiAl, derived from measurements (three are those of functionals that match molecular beams, one of them RPBE), the mean absolute error was 0.41 eV (46% of the mean size) in rev-vdW-DF2, 0.50 (55%) in r²SCAN+rVV10, 0.35 (39%) in optB88-vdW and 0.16 (18%) in RPBE. On average rev-vdW-DF2 put the 7 from the gas 0.56 eV (77%) too low, the 5 splittings on the surface 0.29 eV (31%) too low and the 3 recombinations 0.28 eV (22%) too high. In rev-vdW-DF2, 29 differences between them of over 0.2 eV (0.87 on average) were 58% off, and 86% had the right sign. So rev-vdW-DF2 missed our pass mark (0.2 eV and 25%, with differences under 50% off and 85% right in sign). RPBE met it. Trends between faces are barely tested. No measured case had a halogen, a precursor or a large ligand, or was on Mo or a silicide.", "A random 162 steps were searched again on PET-MAD alone, about three times as hard and from another seed. In rev-vdW-DF2 its top was over 0.1 eV lower (about 14% of a typical barrier) in 24, and that much higher in 11. Only 10 of the lower ones were converged saddles that lead to the products, and those were at most 0.5 eV lower.", "As a test of the program alone, VASP made r²SCAN+rVV10 single points on the same structures for 1099 steps of smaller fragments without spin. Its barriers differed from our DFT code's by a mean 0.004 eV (0.6% of their mean size), and by at most 0.03."], "outcome": "The top is a saddle that was converged on DFT's forces, with a negative curvature along its mode. DFT relaxations from its two sides gave the structures before and after it. Those could stop at 0.05 eV/Å, so either may be a shelf and no true minimum.", "top_above_the_reactants_eV": {"rev-vdW-DF2": 0.51, "r²SCAN+rVV10": 0.6, "optB88-vdW": 0.53, "RPBE": 0.48, "range": "0.12 eV, 23% of their mean size (0.09 eV without RPBE)"}, "reaction_energy_eV": {"rev-vdW-DF2": -0.53, "r²SCAN+rVV10": -0.58, "optB88-vdW": -0.51, "RPBE": -0.55, "range": "0.07 eV, 13% of their mean size (0.07 eV without RPBE)", "signs": "agree"}, "rates": {"about": "By transition-state theory, at kT/h over the highest in free energy of the top and the two sides, with no tunnelling, diffusion or count of equivalent paths. Where two fragments meet, a constant is per site, and is to be multiplied by both coverages. The adsorbate's atoms vibrate harmonically on a rigid slab, with imaginary modes and those under 50 cm⁻¹ raised to that, which understates the entropy of what is loosely bound.", "°C": [200, 300, 400], "forward": {"rev-vdW-DF2_zero_point_change_to_the_top_eV": -0.01, "rev-vdW-DF2_prefactor_over_the_top_at_300_°C_per_s": "4.6e+12", "log10_rate_constant_per_s": {"rev-vdW-DF2": [7.3, 8.3, 8.9], "r²SCAN+rVV10": [6.4, 7.5, 8.3], "optB88-vdW": [7.1, 8.1, 8.8], "RPBE": [7.6, 8.5, 9.2], "range": [1.2, 1.0, 0.9], "range_without_RPBE": [0.9, 0.8, 0.6]}}, "backward": {"rev-vdW-DF2_zero_point_change_to_the_top_eV": -0.02, "rev-vdW-DF2_prefactor_over_the_top_at_300_°C_per_s": "8.4e+12", "log10_rate_constant_per_s": {"rev-vdW-DF2": [2.0, 3.9, 5.3], "r²SCAN+rVV10": [0.5, 2.7, 4.3], "optB88-vdW": [2.1, 4.0, 5.3], "RPBE": [2.1, 4.0, 5.4], "range": [1.6, 1.3, 1.1], "range_without_RPBE": [1.6, 1.3, 1.0]}}}, "in_rev-vdW-DF2": {"apart": {"SiClN(CH3)2*": "Si to 2 Mo", "SiN(CH3)2*": "Si to 2 Mo and 1 Si", "Cl*": "Cl to 2 Mo"}, "along_the_path": {"before": {"eV_against_the_top_on_the_structures_mesh": -0.45, "parting_Si10–Cl11_Å": 2.12, "bonded": "Si to 2 Mo"}, "top": {"eV_against_the_top_on_the_structures_mesh": 0.0, "parting_Si10–Cl11_Å": 2.89, "bonded": "Si to 2 Mo; Cl to 1 Si"}, "after": {"eV_against_the_top_on_the_structures_mesh": -1.03, "parting_Si10–Cl11_Å": 5.4, "bonded": "Si to 2 Mo and 1 Si; Cl to 2 Mo"}}, "at_the_top": {"bonds_to_the_slab_Å": {"Si10–Mo(s)": [2.42, 2.42], "Cl11–Si(s)": [2.29]}, "own_bonds_Å": {"C1–N5": 1.46, "N5–C6": 1.46, "N5–Si10": 1.7}, "bader_charge_e": -0.5, "bader_charges_e": {"C1": 0.34, "N5": -1.46, "C6": 0.34, "Si10": 0.92, "Cl11": -0.71}, "work_function_eV": {"clean": 4.92, "with_it": 4.33}, "d_band_centre_of_the_bonded_atoms_when_clean_eV": -0.32, "largest_move_of_a_slab_atom_Å": 0.15, "wavenumbers_cm-1": "60i 35 52 67 89 100 176 196 199 203 216 290 344 397 704 983 1045 1075 1123 1150 1274 1392 1416 1422 1433 1441 1464 2896 2900 2944 2951 3010 3011", "structure_Å": "C1 0.00 0.00 3.47; H2 0.73 -0.63 4.01; H3 -0.56 0.59 4.22; H4 0.55 0.69 2.82; N5 -0.90 -0.83 2.68; C6 -1.67 -1.79 3.47; H7 -0.98 -2.47 4.01; H8 -2.32 -2.39 2.82; H9 -2.30 -1.27 4.22; Si10 -1.26 -0.50 1.05; Cl11 -3.35 1.45 1.50; Mo(s) -0.38 0.64 -0.89; Mo(s) -2.33 -1.46 -0.89; Si(s) -3.20 1.30 -0.78"}}, "run_times": ["a search for a fragment's poses with the learned potential PET-MAD (65 atoms): 469 s on 16 vCPUs (Intel Xeon).", "a search for a step's saddles with the learned potential PET-MAD (65 atoms): 586 s on 16 vCPUs (AMD EPYC).", "rev-vdW-DF2 search for a saddle and its ends in our DFT code, with the learned potential PET-MAD choosing the steps (65 atoms): 672 s on 16 vCPUs (AMD EPYC).", "rev-vdW-DF2 relaxation of a slab in our DFT code (54 atoms): 20 s on 16 vCPUs (AMD EPYC).", "rev-vdW-DF2 single point on a slab in our DFT code, with a search for lower electronic states, 3 runs (54 to 65 atoms): 17 to 190 s each on 16 vCPUs (AMD EPYC, Intel Xeon).", "r²SCAN+rVV10 single point on a slab in our DFT code, with a search for lower electronic states, 2 runs (54 to 65 atoms): 51 to 75 s each on 16 vCPUs (AMD EPYC).", "optB88-vdW single point on a slab in our DFT code, with a search for lower electronic states, 2 runs (54 to 65 atoms): 41 to 143 s each on 16 vCPUs (Intel Xeon).", "RPBE single point on a slab in our DFT code, with a search for lower electronic states, 2 runs (54 to 65 atoms): 26 to 41 s each on 16 vCPUs (AMD EPYC, Intel Xeon).", "searches for saddles and their ends with a learned potential, and not DFT (65 atoms): 25 s on one shared H100.", "rev-vdW-DF2 force constants of an adsorbate by finite differences in our DFT code, 2 runs (65 atoms): 352 to 404 s each on 16 vCPUs (AMD EPYC, Intel Xeon)."]}